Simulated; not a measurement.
{"formula": "Cu2ZnSiTeSe3", "space_group": "Cm", "property": "Seebeck coefficient against doping and temperature", "of": {"carriers": "electrons"}, "method": {"name": "Boltzmann equation at a constant relaxation time, on HSE06's bands with spin–orbit coupling, as our own script fitted them to its levels and r²SCAN's", "program": "The DFT code and BoltzTraP2 26.3.1", "known_error": "In our tests on 16 doped crystals with gaps under 1 eV in r²SCAN, it missed 66 measured coefficients by 20 μV/K in the median, and nine in ten by under 70."}, "notes": ["BoltzTraP2 interpolated the bands from 555 k-points that symmetry leaves distinct, and misses further points near the edges by about 1 meV.", "Each mass is that of one parabolic band with as many electrons and the same conductivity or Seebeck coefficient.", "The values without an axis are for grains of all orientations side by side. In so low a symmetry the axes are the conductivity's principal ones, which are found anew at each doping and temperature.", "While one sign of carrier conducts, the coefficient depends on how the relaxation time changes with energy, and not on its length. The second set of values has scattering in proportion to the density of states, which in doped crystals missed measurements by more, nearly always falling short, and sometimes had the wrong sign.", "Doping only moves the Fermi level in the static crystal's bands, which is crude at 10²¹ per cm³. Phonon drag and polarons are left out, and whether the crystal can be so doped or so heated isn't calculated.", "The remaining notes are on the crystal's structure and ground state.", "r²SCAN puts Cu's and Ag's filled d levels too high, so such a compound's gap is typically 0.6 to 1.1 eV too narrow, and can close."], "caution": "Some of these results are doubtful; see the notes after them.", "values": {"net_doping_per_cm3": [1e+18, 1e+19, 1e+20, 1e+21], "seebeck_coefficient_microvolt_per_K": {"300 K": [-272, -133, -52, null], "600 K": [-409, -231, -101, null], "900 K": [-492, -302, -148, null]}, "seebeck_coefficient_with_scattering_by_density_of_states_microvolt_per_K": {"300 K": [-190, -38, -21, null], "600 K": [-296, -121, -39, null], "900 K": [-372, -186, -60, null]}, "seebeck_coefficient_by_axis_microvolt_per_K": {"best conducting": {"300 K": [-279, -142, -56, null], "600 K": [-423, -244, -109, null], "900 K": [-506, -315, -157, null]}, "second": {"300 K": [-269, -129, -49, null], "600 K": [-403, -225, -95, null], "900 K": [-483, -293, -138, null]}, "third": {"300 K": [-265, -124, -47, null], "600 K": [-397, -219, -95, null], "900 K": [-480, -291, -142, null]}}, "conductivity_over_relaxation_time_1e18_per_ohm_m_s": {"300 K": [0.17, 1.5, 11, null], "600 K": [0.14, 1.3, 10, null], "900 K": [0.12, 1.1, 9.7, null]}, "conductivity_over_relaxation_time_by_axis_1e18_per_ohm_m_s": {"best conducting": {"300 K": [0.19, 1.8, 15, null], "600 K": [0.17, 1.6, 14, null], "900 K": [0.15, 1.5, 14, null]}, "second": {"300 K": [0.17, 1.4, 9.5, null], "600 K": [0.13, 1.2, 9.1, null], "900 K": [0.11, 1.0, 8.3, null]}, "third": {"300 K": [0.16, 1.3, 8.0, null], "600 K": [0.12, 1.1, 7.6, null], "900 K": [0.093, 0.89, 7.1, null]}}, "undoped_seebeck_coefficient_microvolt_per_K": {"900 K": -390}, "undoped_seebeck_coefficient_with_scattering_by_density_of_states_microvolt_per_K": {"900 K": -676}, "undoped_seebeck_coefficient_by_axis_microvolt_per_K": {"best conducting": {"900 K": -238}, "second": {"900 K": -449}, "third": {"900 K": -647}}, "undoped_conductivity_over_relaxation_time_1e18_per_ohm_m_s": {"900 K": 0.0019}, "undoped_conductivity_over_relaxation_time_by_axis_1e18_per_ohm_m_s": {"best conducting": {"900 K": 0.0028}, "second": {"900 K": 0.0017}, "third": {"900 K": 0.0013}}, "undoped_carriers_of_each_sign_per_cm3": {"900 K": 1.2e+16}, "fermi_level_above_the_conduction_band_bottom_eV": {"300 K": [-0.01, 0.08, 0.26, null], "600 K": [-0.09, 0.04, 0.24, null], "900 K": [-0.22, -0.03, 0.21, null]}, "conductivity_mass_in_electron_masses": {"300 K": [0.16, 0.19, 0.26, null], "600 K": [0.2, 0.22, 0.27, null], "900 K": [0.24, 0.25, 0.29, null]}, "seebeck_mass_in_electron_masses": {"300 K": [0.17, 0.24, 0.37, null], "600 K": [0.26, 0.29, 0.39, null], "900 K": [0.33, 0.35, 0.43, null]}, "highest_power_factor_over_relaxation_time_1e10_W_per_m_K2_s": {"300 K": 3.4, "600 K": 13, "900 K": 27}, "doping_at_that_power_factor_per_cm3": {"300 K": 5e+20, "600 K": 5e+20, "900 K": 6e+20}, "seebeck_coefficient_at_that_power_factor_microvolt_per_K": {"300 K": -30, "600 K": -58, "900 K": -82}, "with_a_coefficient_of_at_least_100_microvolt_per_K": {"highest_power_factor_over_relaxation_time_1e10_W_per_m_K2_s": {"300 K": 3.1, "600 K": 11, "900 K": 25}, "doping_at_that_power_factor_per_cm3": {"300 K": 2e+19, "600 K": 1e+20, "900 K": 3e+20}, "seebeck_coefficient_at_that_power_factor_microvolt_per_K": {"300 K": -101, "600 K": -101, "900 K": -101}}, "gap_of_these_bands_eV": 1.27}, "structure": {"cell": {"a": 8.013, "b": 7.932, "c": 6.888, "beta": 124.97}, "sites": [["Cu", "4b", 0, 0.2351, 0], ["Zn", "2a", 0.4957, 0, 0.4789], ["Si", "2a", 0.9779, 0, 0.4797], ["Te", "2a", 0.3614, 0, 0.7488], ["Se", "2a", 0.873, 0, 0.7303], ["Se", "4b", 0.3649, 0.264, 0.2343]], "relaxed_in": "r²SCAN", "starting_structure": "a calculated one from the Open Quantum Materials Database"}, "ground_state": {"method": "r²SCAN", "program": "dft", "energy_above_hull_meV_per_atom": 30, "magnetic_order": "none"}, "notes_on_the_results": {"notes": ["The bands are r²SCAN's, corrected by a fit to HSE06's own levels at 40 k-points. Near the edges the fit misses a point that is left out of it by about 5 meV, on average.", "The bands have a gap of 1.27 eV, against a gap of 0.63 eV in r²SCAN with spin–orbit coupling.", "Within 0.3 eV of their bottom, the conduction bands have minima at Γ (one valley) and at the zone-boundary point k = (0, 1, 0) (one valley, 0.09 eV higher). Here k is in the reciprocal axes of the conventional cell. Valleys with a barrier of under 15 meV between them count as one.", "The undoped values hang on the gap, and the coefficient above all on the assumption that electrons and holes have the same relaxation time. At 900 K they hold only for a perfect crystal, since a real one's defects can outnumber so few carriers. At 300 and 600 K the gap is too wide for the sums to give them.", "A null Seebeck coefficient at one doping is where the Fermi level would lie over 0.5 eV beyond the gap, which wasn't calculated.", "The highest power factor is sought among the dopings of 10¹⁷ to 10²¹ per cm³ that give the coefficient the carriers' own sign, and leave the Fermi level within 0.5 eV of the gap. At 300, 600 and 900 K it is still rising at one of those limits. At 300, 600 and 900 K its coefficient is under 100 μV/K in size, so the carriers' own conduction of heat would leave a poor thermoelectric."]}, "run_times": {"this_property": ["r²SCAN+SOC single point with band energies, 9 runs (8 atoms, 5×5×5 k-mesh): from 20 s (bands at 10 k-points) to 53 s (bands at 115 k-points) on 16 vCPUs (AMD EPYC), summing to 5.2 min.", "Gaussian-process model of a hybrid's correction to the bands, 3 runs: 3 to 7 s each on 4 vCPUs (AMD EPYC), summing to 14 s.", "HSE06+SOC single point with band energies, 2 runs (8 atoms, 3×3×3 k-mesh, light settings): 2.1 min (bands at 12 k-points) and 2.7 min (bands at 18 k-points) on 16 vCPUs (AMD EPYC).", "BoltzTraP2, band interpolation and Boltzmann transport (8 atoms, 10 bands, 555 irreducible k-points): 32 s on 4 vCPUs (AMD EPYC).", "BoltzTraP2, band interpolation and search for valleys (8 atoms, 10 bands, 555 irreducible k-points): 28 s on 4 vCPUs (AMD EPYC).", "Together these used 2.7 vCPU-hours."]}}